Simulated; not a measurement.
{"material": "amorphous As₃₃Ge₃₂Te₃₅", "family": "selector and phase-change alloys", "design": {"base": "Te", "second": "As", "second_percent": 33, "third": "Ge", "third_percent": 32, "fourth": null, "fourth_percent": 0}, "nominal_atomic_percent": {"As": 33.0, "Ge": 32.0, "Te": 35.0}, "method": "One cell of this glass, which learned potentials quenched from the melt and DFT then relaxed. One cell's values scatter about the glass's. The melts were cooled under a load, which was chosen to bring six trial glasses near their measured densities. So fast a quench leaves more disorder than a real glass has, and the composition may really crystallise or unmix. VASP then calculated the cells in r²SCAN+rVV10 at one k-point, without spin. A cell counts as relaxed if no force is over 0.15 eV/Å. A learned potential proposes how the ions follow a strain or a field, and directions in which it slides are pinned. That can leave one cell's modulus a fifth too high. The moduli are Voigt's averages, an upper bound. Neighbours are counted within 0.4 Å of the sum of their covalent radii but not across four-membered rings, and their means are over the atoms. The mean bond length averages each kind of bond's median. The formation energy is from the elements' crystals and molecules, whose runs had their own cutoff and k-meshes, with no correction. The electrons' responses are plain r²SCAN's. The spectrum is of independent electrons on a finer mesh, with the empty bands raised by HSE06's shift. Tauc's line is fitted where α is 100,000 to 400,000 per cm. The index is at 1550 nm, from that spectrum alone. The index leaves out the defects' absorption, below the Tauc gap or under 0.25 eV in r²SCAN. A nearly gapless cell's index can be a fifth from the others'.", "check_against_measurements": {"summary": "Against measurements on chalcogenide films and glasses, this method's mean error, and its root-mean-square error in a change, were: density 3% low and 4% (32 cases, and 1 with no value); Young's modulus 14% low and 20% (32 cases); index 7% high and 11% (18 cases); dielectric constant κ 4% high and 24% (8 cases, and 2 with no value); Tauc gap 22% low and 29% (27 cases). Over amorphous materials of all sorts, they were 1% high and 2% for 50 bond lengths, and 1% high and 13% for 53 coordination numbers. Between like materials the Tauc gap did no better than predicting no change. There were too few cases to judge dielectric constant κ. No formation energy or thermal conductivity was compared.", "properties": {"density": {"bar": "met", "least_change_taken_as_resolved": "10%"}, "Young's modulus": {"bar": "missed, with an error in a change of 20%, against a bar of 13% and 44% for predicting no change", "least_change_taken_as_resolved": "22%"}, "refractive index": {"bar": "missed, with an error in a change of 11%, against a bar of 3.5% and 22% for predicting no change", "least_change_taken_as_resolved": "13%"}, "mean bond length": {"bar": "missed, with an error in a change of 2.7% among films, against a bar of 2% and 22% for predicting no change", "least_change_taken_as_resolved": "4%"}, "mean coordination number": {"bar": "missed, with an error in a change of 13% (15% among films), against a bar of 10% and 69% for predicting no change", "least_change_taken_as_resolved": "17%"}}, "failed": {"Tauc gap, between like materials": "an error in a change of 29%, against a bar of 9% and 24% for predicting no change"}}, "atoms_in_the_cell": {"As": 34, "Ge": 33, "Te": 36}, "density_g_per_cm3": 5.255, "youngs_modulus_gpa": 31.672, "mean_coordination": 3.01, "mean_bond_length_angstrom": 2.595, "formation_energy_ev_per_atom": 0.088, "bulk_modulus_gpa": 23.479, "shear_modulus_gpa": 12.419, "failures": [], "structure_from_the_learned_potential": {"cubic_cell_side_angstrom": 14.372, "positions_angstrom": {"As": [[0.091, 11.859, 10.286], [9.001, 6.081, 10.35], [12.914, 12.636, 13.56], [3.003, 11.662, 7.253], [12.018, 5.768, 8.54], [5.07, 9.863, 4.155], [12.967, 3.89, 7.212], [8.586, 0.255, 11.131], [8.362, 5.422, 8.045], [12.255, 8.37, 10.693], [8.018, 8.212, 11.189], [10.528, 9.738, 0.212], [3.716, 12.497, 11.872], [10.497, 5.216, 4.853], [13.451, 8.744, 12.804], [9.914, 13.923, 0.489], [6.232, 13.547, 5.129], [12.629, 1.984, 13.781], [14.05, 2.707, 9.101], [5.199, 0.225, 7.105], [5.263, 7.876, 2.244], [13.853, 3.933, 0.35], [8.755, 13.961, 8.694], [5.457, 9.495, 13.378], [13.904, 13.638, 1.267], [8.079, 12.041, 5.9], [10.275, 6.54, 6.987], [6.445, 0.88, 0.444], [8.397, 0.978, 1.788], [2.548, 9.245, 6.994], [6.101, 0.524, 11.018], [12.203, 8.31, 1.462], [8.917, 8.053, 0.897], [13.215, 11.825, 2.84]], "Ge": [[1.481, 2.668, 4.149], [0.289, 5.587, 6.562], [2.538, 10.611, 12.925], [10.269, 9.004, 12.083], [9.363, 2.622, 11.102], [7.486, 10.264, 4.262], [10.629, 3.264, 13.181], [13.754, 13.901, 11.521], [12.344, 10.718, 9.95], [9.347, 11.587, 8.973], [4.293, 12.029, 5.078], [4.348, 6.153, 13.003], [11.875, 0.711, 1.401], [0.137, 10.993, 12.606], [4.749, 8.482, 6.124], [10.756, 5.756, 1.453], [5.804, 2.605, 9.701], [11.936, 2.215, 3.436], [1.245, 3.413, 12.665], [3.527, 9.522, 0.73], [6.355, 13.523, 8.987], [2.739, 5.495, 6.998], [6.821, 9.266, 0.981], [9.979, 11.984, 2.148], [0.984, 7.374, 12.151], [1.017, 1.188, 7.599], [7.719, 9.698, 9.179], [0.861, 11.715, 4.286], [8.954, 8.378, 3.354], [4.931, 7.739, 11.055], [1.345, 0.999, 11.796], [12.619, 4.397, 2.521], [3.427, 3.438, 9.736]], "Te": [[2.678, 0.389, 9.646], [2.73, 14.164, 13.646], [13.747, 1.084, 4.902], [0.514, 5.196, 10.758], [3.005, 2.923, 6.754], [0.501, 12.294, 6.782], [5.488, 11.029, 9.249], [10.305, 11.664, 11.471], [6.878, 2.226, 7.332], [5.948, 12.049, 13.153], [10.058, 3.315, 8.679], [7.304, 8.222, 7.04], [6.078, 5.901, 0.579], [5.253, 1.812, 2.544], [3.942, 3.562, 12.537], [11.455, 8.686, 3.988], [2.78, 13.207, 3.34], [11.555, 5.703, 13.211], [12.213, 0.835, 9.801], [1.322, 2.194, 1.38], [0.407, 5.276, 3.846], [10.008, 13.25, 4.628], [2.526, 8.98, 10.75], [7.242, 11.712, 2.031], [9.06, 3.568, 0.871], [2.284, 7.056, 0.085], [3.651, 3.893, 1.716], [7.256, 4.247, 11.382], [9.832, 2.639, 4.947], [13.574, 7.737, 7.443], [11.437, 11.024, 7.54], [4.471, 5.914, 8.999], [1.617, 9.18, 4.479], [4.173, 6.224, 4.953], [8.109, 5.997, 4.056], [14.362, 9.871, 1.517]]}}, "structure_relaxed_by_dft": {"cubic_cell_side_angstrom": 14.445, "positions_angstrom": {"As": [[0.115, 11.892, 10.342], [9.095, 6.121, 10.414], [12.978, 12.696, 13.584], [3.054, 11.799, 7.217], [12.103, 5.875, 8.573], [5.027, 9.949, 4.134], [13.002, 3.92, 7.287], [8.578, 0.248, 11.166], [8.464, 5.339, 8.147], [12.394, 8.389, 10.789], [8.1, 8.263, 11.164], [10.591, 9.889, 0.277], [3.764, 12.563, 11.889], [10.479, 5.33, 4.889], [13.568, 8.793, 12.924], [9.909, 14.034, 0.435], [6.317, 13.633, 5.126], [12.746, 2.065, 13.82], [14.11, 2.818, 9.205], [5.213, 0.21, 7.092], [5.419, 7.771, 2.272], [13.984, 3.888, 0.523], [8.754, 14.049, 8.716], [5.485, 9.508, 13.435], [13.939, 13.74, 1.22], [8.089, 12.062, 5.928], [10.3, 6.563, 7.045], [6.443, 0.764, 0.636], [8.435, 0.951, 1.85], [2.539, 9.374, 7.001], [6.104, 0.554, 11.06], [12.215, 8.392, 1.548], [8.991, 8.162, 0.957], [13.24, 11.959, 2.834]], "Ge": [[1.344, 2.359, 4.244], [0.344, 5.506, 6.582], [2.55, 10.675, 12.926], [10.348, 9.016, 12.144], [9.464, 2.6, 11.206], [7.449, 10.321, 4.275], [10.715, 3.362, 13.313], [13.875, 13.969, 11.566], [12.455, 10.724, 9.999], [9.39, 11.642, 8.991], [4.342, 12.131, 5.049], [4.408, 6.217, 13.21], [11.906, 0.756, 1.321], [0.146, 11.061, 12.647], [4.737, 8.572, 6.124], [10.848, 5.893, 1.489], [5.805, 2.663, 9.721], [11.865, 2.227, 3.397], [1.268, 3.418, 12.794], [3.501, 9.722, 0.63], [6.35, 13.594, 9.017], [2.81, 5.462, 6.942], [6.851, 9.287, 0.992], [9.939, 12.041, 2.031], [0.986, 7.296, 12.308], [1.076, 1.307, 7.721], [7.754, 9.75, 9.161], [0.867, 11.819, 4.225], [8.998, 8.492, 3.422], [4.996, 7.821, 11.27], [1.422, 1.017, 11.841], [12.66, 4.423, 2.593], [3.431, 3.583, 9.781]], "Te": [[2.739, 0.371, 9.661], [2.845, 14.226, 13.698], [13.523, 1.031, 4.997], [0.279, 5.072, 10.883], [3.149, 2.909, 6.75], [0.655, 12.65, 6.668], [5.505, 11.091, 9.19], [10.401, 11.685, 11.474], [6.903, 2.208, 7.342], [6.095, 11.987, 12.976], [10.142, 3.265, 8.754], [7.273, 8.238, 7.06], [6.182, 5.812, 0.669], [5.251, 1.788, 2.724], [3.983, 3.677, 12.537], [11.53, 8.75, 4.086], [2.814, 13.237, 3.226], [11.576, 5.828, 13.292], [12.355, 0.834, 9.803], [1.294, 2.105, 1.483], [0.482, 5.061, 3.912], [10.095, 13.082, 4.609], [2.525, 8.945, 10.844], [7.196, 11.769, 2.015], [9.246, 3.604, 1.037], [2.341, 7.206, 0.191], [3.657, 3.793, 1.753], [7.348, 4.239, 11.41], [9.731, 2.778, 4.891], [13.692, 7.702, 7.38], [11.475, 10.96, 7.599], [4.36, 6.095, 9.034], [1.588, 9.263, 4.494], [4.239, 6.289, 4.93], [8.073, 6.148, 4.076], [14.356, 9.974, 1.524]]}}, "run_times": ["melt and quench on a learned NEP in LAMMPS, and an anneal on PET-MAD-S 1.6, 6 runs (97 to 103 atoms): 921 to 1,057 s each on 4 vCPUs (AMD EPYC, Intel Xeon).", "r²SCAN+rVV10 relaxation in VASP, 6 runs (97 to 103 atoms): 532 to 2,332 s each on 16 vCPUs (AMD EPYC).", "r²SCAN response to a field in VASP, with no result, 3 runs: 132 to 6,334 s each on 16 vCPUs (AMD EPYC).", "r²SCAN+rVV10 elastic constants in VASP, 6 runs (97 to 103 atoms): 963 to 1,426 s each on 16 vCPUs (AMD EPYC, Intel Xeon).", "HSE06 levels in VASP, 4 runs (97 to 103 atoms): 159 to 206 s each on 16 vCPUs (AMD EPYC, Intel Xeon).", "r²SCAN optical spectrum in VASP, 4 runs (97 to 103 atoms): 483 to 987 s each on 16 vCPUs (AMD EPYC).", "r²SCAN response to a field in VASP (97 atoms): 2,570 s on 16 vCPUs (AMD EPYC).", "r²SCAN+rVV10 force constants in VASP (97 atoms): 1,935 s on 16 vCPUs (AMD EPYC)."]}